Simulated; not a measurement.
{"formula": "LaNi", "space_group": "Pnma", "property": "orbital make-up of the electronic states", "method": {"name": "r²SCAN, with Löwdin's projections of the states", "program": "our DFT code", "known_error": "In our tests on 61 crystals, our DFT code and VASP agreed within 0.05 eV on a centre and 1 point on a share nine times in ten, but another choice of orbitals often changes a share by 10 to 60% of itself, and typically moves a centre by 0.1 eV, or by 0.3 for an early metal's d and 0.7 for a metal's p."}, "notes": ["Our DFT code projects the states on free atoms' orbitals, made orthogonal by Löwdin's method, and our own script averages over energy, so counts and shares are approximate.", "A shell's centre is the mean energy of the middle 80% of its filled states, over all its element's atoms, and its marks are the means around their 10% and 90% points. Its count includes its share of the bonds, so a formally empty shell has one too.", "Energies are from the Fermi level, and states are counted down to −12 eV, or −17 for La 5d. A shell may have gaps between its marks, so its centre is a mean and needn't be a level. Weight in a distant band can pull a mark far out, and the centre too.", "Densities of states are of both spins, and are converged to about 5%, except beside narrow peaks and in dips. Those at the Fermi level are averaged over about 0.1 eV, so beside a steep edge they take in its tail.", "The rest of the states lies in shells that aren't named, such as most elements' outer s, or in no orbital, as between the atoms. Most metals' empty p shells aren't projected on, so their neighbours' counts and shares take in part of that weight.", "The d shell of La is wide enough to take in part of the neighbours' states, so its weight in the filled states and at the Fermi level can be too high.", "The f shell of La is empty in the free atom, so its count is mixed in from other states, and its weight in the filled states and at the Fermi level depends much on the projection."], "values": {"filled_shells": {"La 5d": {"electrons_per_atom": 2.4, "centre_eV": -1.91, "lower_mark_eV": -3.6, "upper_mark_eV": -0.3}, "La 4f": {"electrons_per_atom": 0.2, "centre_eV": -1.52, "lower_mark_eV": -2.7, "upper_mark_eV": -0.3}, "Ni 3d": {"electrons_per_atom": 8.9, "centre_eV": -1.74, "lower_mark_eV": -2.5, "upper_mark_eV": -1.0}}, "states_at_the_fermi_level_per_eV_per_atom": 0.76, "mean_states_per_eV_per_atom_in_ranges_from_the_fermi_level": {"−1.5 to 0 eV": 1.5, "−0.3 to 0 eV": 0.87, "0 to 0.3 eV": 0.84, "0 to 1.5 eV": 1.02}, "shares_at_the_fermi_level_percent": {"La 5d": 55, "Ni 3d": 23, "La 4f": 5, "the rest": 18}, "states_at_the_fermi_level_per_eV_per_atom_of_its_element": {"La 5d": 0.83, "La 4f": 0.077, "Ni 3d": 0.34}}, "structure": {"cell": {"a": 7.409, "b": 4.485, "c": 5.426}, "sites": [["La", "4c", 0.1793, 0.25, 0.1135], ["Ni", "4c", 0.0379, 0.25, 0.6107]], "relaxed_in": "r²SCAN", "starting_structure": "a calculated one from the Alexandria database"}, "ground_state": {"method": "r²SCAN", "program": "our DFT code", "energy_above_hull_meV_per_atom": 9, "magnetic_order": "none"}, "notes_on_the_results": {"notes": ["Within 1.5 eV of the Fermi level the density of states, per eV and atom and averaged over about 0.1 eV, is highest (3.12) at −1.20 eV. It stays above half of that from −2.53 to −0.93 eV, which reaches beyond those 1.5 eV. Within 1.5 eV of the Fermi level it is lowest (0.45) at −0.60 eV.", "The remaining notes are on the crystal's structure and ground state.", "The crystal lies 9 meV per atom above another structure of this formula, one from the Materials Project in space group Cmcm."]}, "run_times": {"this_property": ["Our DFT code, r²SCAN single point with density of states (8 atoms, 280 k-points, 1,620-point k-mesh for the density of states): 24 s on 16 vCPUs (AMD EPYC)."]}}